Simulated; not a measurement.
{"formula": "ZrVO4", "space_group": "I4_1md", "property": "electric field gradients and quadrupole couplings", "method": {"name": "r²SCAN+U (U = 1 eV on V)", "program": "dft", "known_error": "In our tests on 74 crystals, none a known magnet or with a U, 83 quadrupole couplings lay typically 10% from the measured ones, but small ones can be far off, and in four salts with nearly degenerate d orbitals Fe's Mössbauer splittings were mostly 1.6 to 3 times too large."}, "notes": ["The gradients are for atoms at rest. Vzz is the tensor's principal value of largest size. A coupling is the size of eQVzz/h, for the isotope's tabulated quadrupole moment Q (Stone, IAEA, INDC(NDS)-0833, 2021). A site's number counts its element's sites in the structure's order.", "The gradients are those of the magnetic state, whose order, uneven filling of the orbitals or slight distortion can give a site a gradient or an asymmetry that the structure's symmetry forbids. Where it makes a site's atoms differ, the largest is given. An NQR line leaves out the hyperfine field of that order, which would split it.", "The remaining notes are on the crystal's structure and ground state.", "r²SCAN+U can choose the wrong magnetic order, or give one to a crystal that really has none.", "A U can give moments to a compound with one d electron that really has none, as it does the metal SrVO₃, and VO₂, whose ions really pair."], "caution": "Some of these results are doubtful; see the notes after them.", "values": {"sites": {"Zr": {"Vzz_1e21_V_per_m2": 9.59, "asymmetry": 0.1, "isotope": "91Zr", "quadrupole_coupling_size_MHz": 40.8, "highest_NQR_line_MHz": 12.2}, "V": {"Vzz_1e21_V_per_m2": 8.04, "asymmetry": 0.93, "Vzz_axis": "at right angles to c", "isotope": "51V", "quadrupole_coupling_size_MHz": 10.1, "highest_NQR_line_MHz": 1.97}, "O1": {"Vzz_1e21_V_per_m2": -2.92, "asymmetry": 0.99, "isotope": "17O", "quadrupole_coupling_size_MHz": 1.8, "highest_NQR_line_MHz": 0.478}, "O2": {"Vzz_1e21_V_per_m2": 4.37, "asymmetry": 0.33, "isotope": "17O", "quadrupole_coupling_size_MHz": 2.7, "highest_NQR_line_MHz": 0.794}}}, "structure": {"cell": {"a": 6.662, "c": 6.137}, "sites": [["Zr", "4a", 0, 0, 0], ["V", "4a", 0, 0, 0.4998], ["O", "8b", 0, 0.1919, 0.2729], ["O", "8b", 0, 0.1971, 0.7344]], "relaxed_in": "r²SCAN+U (U = 1 eV on V)", "starting_structure": "a calculated one from the Alexandria database"}, "ground_state": {"method": "r²SCAN+U", "program": "dft", "energy_above_hull_meV_per_atom": 104, "magnetic_order": "ferromagnetic"}, "notes_on_the_results": {"notes": ["By Löwdin's projections, V's d orbitals hold 3.10 electrons, and dxy + dx²−y² − (dxz + dyz)/2 − dz² is +0.58, with z along the axis of Vzz. These counts move charge from anions to cations, so they compare only between sites with like neighbours, and to about 0.03 electron. A positive imbalance makes Vzz more positive, but uneven p orbitals, which aren't counted, often outweigh it.", "Where the asymmetry is near 1, Vzz's sign and axis say little.", "The remaining notes are on the crystal's structure and ground state.", "Another structure of this formula, one from Alexandria in space group P2/c, lies 98 meV per atom below the crystal.", "The electrons with a U may settle in several states, and this is the lowest that a search found in this cell."]}, "run_times": {"this_property": ["r²SCAN+U single point with electric field gradients (12 atoms, 256 k-points, spin-polarised): 40 s on 4 vCPUs (AMD EPYC).", "r²SCAN+U single point (12 atoms, 256 k-points, spin-polarised): 48 s on 4 vCPUs (AMD EPYC).", "Together these used 5.9 vCPU-minutes."]}}